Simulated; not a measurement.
{"series": "On ScF₃(100) at its sixfold site, one Sc atom takes one NMe₂ after another", "what_changes": "their number", "about": "These values are gathered from the members' own records, and the series may have further members that aren't given here. A pair of members is compared in the methods that have both. The methods disagree on it if two put it in opposite orders, each by more than any stated margin, and it's otherwise too close to tell if one is within that margin. Signs are counted likewise. A percentage is null where the mean size is within the margin. Agreement between methods doesn't show that they're right.", "quantities": [{"quantity": "the energy to take up the last ligand from its acid, in eV", "methods_and_checks": ["A model of a step in thermal atomic layer etching. Materials and reagents are varied systematically, so this pair needn't be a known or workable etch. Each value is the energy of its equation's right side less the left, so a large positive one is a very unfavourable step. What isn't in square brackets is a gas. Each gas is the one written molecule, though some would condense or form dimers, as those of Al and Ga do strongly. Plane-wave PAW DFT, with no zero-point terms. Learned potentials proposed the structures, r²SCAN+rVV10 converged them, and any other method is a single point on those. RPBE has no dispersion term, so can put a state that dispersion binds, as it does a large adsorbed molecule, far too high. This sort missed our check against the temperatures at which chlorosilanes and TiCl₄ begin to etch fluoride powders, which tests only an order. Over 17 cases, the energy of an atom's whole removal from one flat face in r²SCAN+rVV10 put 28 of 38 like pairs (74%) in the measured order, where the mark was 75% and chance gives 50%. Those cases rest on seven slabs, and no other ligand or sort of surface was tested. With two or more ligands on the atom, one search alone can miss a far lower form. "], "members": [{"member": "1", "note": "[surface] + HNMe₂ → [Sc with 1 NMe₂] + HF. NMe₂ is dimethylamide. Its own record lists a doubt.", "r²SCAN+rVV10": 1.1, "HSE06-D3(BJ)": 1.16, "rev-vdW-DF2": 1.16, "RPBE": 1.74, "ωB97M-V": 1.04}, {"member": "2", "note": "[Sc with 1 NMe₂] + HNMe₂ → [Sc with 2 NMe₂] + HF. NMe₂ is dimethylamide. By a learned potential, the surface with 2 NMe₂ on its Sc atom and 2 F fewer is metastable by about 0.2 eV. Its own record lists a doubt.", "r²SCAN+rVV10": 1.34, "HSE06-D3(BJ)": 1.31, "rev-vdW-DF2": 1.37, "RPBE": 2.03, "ωB97M-V": 1.34}, {"member": "3", "note": "[Sc with 2 NMe₂] + HNMe₂ → [Sc with 3 NMe₂] + HF. With 3 NMe₂, the Sc atom has moved 3.1 Å from its site, and is already partly removed. NMe₂ is dimethylamide. By a learned potential, the surface with 3 NMe₂ on its Sc atom and 3 F fewer is metastable by about 0.8 eV. Its own record lists a doubt.", "r²SCAN+rVV10": 2.05, "HSE06-D3(BJ)": 2.04, "rev-vdW-DF2": 1.92, "RPBE": 2.44, "ωB97M-V": 2.22}], "agreement": {"margin": 0.03, "all methods but RPBE": {"on_each_member's_sign": {"agree": 3, "disagree": 0}, "on_each_pair's_order": {"agree": 3, "disagree": 0}}, "all methods": {"on_each_member's_sign": {"agree": 3, "disagree": 0}, "on_each_pair's_order": {"agree": 3, "disagree": 0}}, "HSE06-D3(BJ) against r²SCAN+rVV10": {"on_each_member's_sign": {"agree": 3, "disagree": 0}, "on_each_pair's_order": {"agree": 3, "disagree": 0}, "mean_difference": 0.00667, "mean_absolute_difference_as_percent_of_the_mean_size": 2.2, "mean_absolute_difference_in_changes_between_members_as_percent_of_their_mean_size": 9.5}, "rev-vdW-DF2 against r²SCAN+rVV10": {"on_each_member's_sign": {"agree": 3, "disagree": 0}, "on_each_pair's_order": {"agree": 3, "disagree": 0}, "mean_difference": -0.0133, "mean_absolute_difference_as_percent_of_the_mean_size": 4.9, "mean_absolute_difference_in_changes_between_members_as_percent_of_their_mean_size": 20.0}, "ωB97M-V against r²SCAN+rVV10": {"on_each_member's_sign": {"agree": 3, "disagree": 0}, "on_each_pair's_order": {"agree": 3, "disagree": 0}, "mean_difference": 0.0367, "mean_absolute_difference_as_percent_of_the_mean_size": 5.1, "mean_absolute_difference_in_changes_between_members_as_percent_of_their_mean_size": 24.2}, "RPBE against r²SCAN+rVV10": {"on_each_member's_sign": {"agree": 3, "disagree": 0}, "on_each_pair's_order": {"agree": 3, "disagree": 0}, "mean_difference": 0.573, "mean_absolute_difference_as_percent_of_the_mean_size": 38.3, "mean_absolute_difference_in_changes_between_members_as_percent_of_their_mean_size": 31.6}}}, {"quantity": "the energy for the atom to leave with its ligands, in eV", "methods_and_checks": ["A model of a step in thermal atomic layer etching. Materials and reagents are varied systematically, so this pair needn't be a known or workable etch. Each value is the energy of its equation's right side less the left, so a large positive one is a very unfavourable step. What isn't in square brackets is a gas. Each gas is the one written molecule, though some would condense or form dimers, as those of Al and Ga do strongly. Plane-wave PAW DFT, with no zero-point terms. Learned potentials proposed the structures, r²SCAN+rVV10 converged them, and any other method is a single point on those. RPBE has no dispersion term, so can put a state that dispersion binds, as it does a large adsorbed molecule, far too high. This sort missed our check against the temperatures at which chlorosilanes and TiCl₄ begin to etch fluoride powders, which tests only an order. Over 17 cases, the energy of an atom's whole removal from one flat face in r²SCAN+rVV10 put 28 of 38 like pairs (74%) in the measured order, where the mark was 75% and chance gives 50%. Those cases rest on seven slabs, and no other ligand or sort of surface was tested. With two or more ligands on the atom, one search alone can miss a far lower form. "], "members": [{"member": "1", "note": "[Sc with 1 NMe₂] → [vacancy] + ScF₂(NMe₂). Its own record lists a doubt.", "r²SCAN+rVV10": 4.68, "HSE06-D3(BJ)": 5.08, "rev-vdW-DF2": 4.35, "RPBE": 3.68, "ωB97M-V": 4.79}, {"member": "2", "note": "[Sc with 2 NMe₂] → [vacancy] + ScF(NMe₂)₂. By a learned potential, the surface with 2 NMe₂ on its Sc atom and 2 F fewer is metastable by about 0.2 eV. Its own record lists a doubt.", "r²SCAN+rVV10": 4.73, "HSE06-D3(BJ)": 5.1, "rev-vdW-DF2": 4.31, "RPBE": 3.08, "ωB97M-V": 4.84}, {"member": "3", "note": "[Sc with 3 NMe₂] → [vacancy] + Sc(NMe₂)₃. With 3 NMe₂, the Sc atom has moved 3.1 Å from its site, and is already partly removed. By a learned potential, the surface with 3 NMe₂ on its Sc atom and 3 F fewer is metastable by about 0.8 eV. Its own record lists a doubt.", "r²SCAN+rVV10": 4.17, "HSE06-D3(BJ)": 4.5, "rev-vdW-DF2": 3.85, "RPBE": 2.26, "ωB97M-V": 4.11}], "agreement": {"margin": 0.03, "all methods but RPBE": {"on_each_member's_sign": {"agree": 3, "disagree": 0}, "on_each_pair's_order": {"agree": 2, "disagree": 1}}, "all methods": {"on_each_member's_sign": {"agree": 3, "disagree": 0}, "on_each_pair's_order": {"agree": 2, "disagree": 1}}, "HSE06-D3(BJ) against r²SCAN+rVV10": {"on_each_member's_sign": {"agree": 3, "disagree": 0}, "on_each_pair's_order": {"agree": 2, "disagree": 0, "too_close_to_tell": 1}, "mean_difference": 0.367, "mean_absolute_difference_as_percent_of_the_mean_size": 8.1, "mean_absolute_difference_in_changes_between_members_as_percent_of_their_mean_size": 12.5}, "rev-vdW-DF2 against r²SCAN+rVV10": {"on_each_member's_sign": {"agree": 3, "disagree": 0}, "on_each_pair's_order": {"agree": 2, "disagree": 1}, "mean_difference": -0.357, "mean_absolute_difference_as_percent_of_the_mean_size": 7.9, "mean_absolute_difference_in_changes_between_members_as_percent_of_their_mean_size": 17.9}, "ωB97M-V against r²SCAN+rVV10": {"on_each_member's_sign": {"agree": 3, "disagree": 0}, "on_each_pair's_order": {"agree": 3, "disagree": 0}, "mean_difference": 0.0533, "mean_absolute_difference_as_percent_of_the_mean_size": 2.1, "mean_absolute_difference_in_changes_between_members_as_percent_of_their_mean_size": 30.4}, "RPBE against r²SCAN+rVV10": {"on_each_member's_sign": {"agree": 3, "disagree": 0}, "on_each_pair's_order": {"agree": 2, "disagree": 1}, "mean_difference": -1.52, "mean_absolute_difference_as_percent_of_the_mean_size": 33.6, "mean_absolute_difference_in_changes_between_members_as_percent_of_their_mean_size": 162.5}}}, {"quantity": "the energy of the whole removal from this site, in eV", "methods_and_checks": ["A model of a step in thermal atomic layer etching. Materials and reagents are varied systematically, so this pair needn't be a known or workable etch. Each value is the energy of its equation's right side less the left, so a large positive one is a very unfavourable step. What isn't in square brackets is a gas. Each gas is the one written molecule, though some would condense or form dimers, as those of Al and Ga do strongly. Plane-wave PAW DFT, with no zero-point terms. Learned potentials proposed the structures, r²SCAN+rVV10 converged them, and any other method is a single point on those. RPBE has no dispersion term, so can put a state that dispersion binds, as it does a large adsorbed molecule, far too high. This sort missed our check against the temperatures at which chlorosilanes and TiCl₄ begin to etch fluoride powders, which tests only an order. Over 17 cases, the energy of an atom's whole removal from one flat face in r²SCAN+rVV10 put 28 of 38 like pairs (74%) in the measured order, where the mark was 75% and chance gives 50%. Those cases rest on seven slabs, and no other ligand or sort of surface was tested. With two or more ligands on the atom, one search alone can miss a far lower form. "], "members": [{"member": "1", "note": "[surface] + HNMe₂ → [vacancy] + ScF₂(NMe₂) + HF. Its own record lists a doubt.", "r²SCAN+rVV10": 5.79, "HSE06-D3(BJ)": 6.24, "rev-vdW-DF2": 5.5, "RPBE": 5.42, "ωB97M-V": 5.83}, {"member": "2", "note": "[surface] + 2 HNMe₂ → [vacancy] + ScF(NMe₂)₂ + 2 HF. Its own record lists a doubt.", "r²SCAN+rVV10": 7.18, "HSE06-D3(BJ)": 7.56, "rev-vdW-DF2": 6.84, "RPBE": 6.86, "ωB97M-V": 7.23}, {"member": "3", "note": "[surface] + 3 HNMe₂ → [vacancy] + Sc(NMe₂)₃ + 3 HF. Its own record lists a doubt.", "r²SCAN+rVV10": 8.67, "HSE06-D3(BJ)": 8.99, "rev-vdW-DF2": 8.29, "RPBE": 8.47, "ωB97M-V": 8.72}], "agreement": {"margin": 0.03, "all methods but RPBE": {"on_each_member's_sign": {"agree": 3, "disagree": 0}, "on_each_pair's_order": {"agree": 3, "disagree": 0}}, "all methods": {"on_each_member's_sign": {"agree": 3, "disagree": 0}, "on_each_pair's_order": {"agree": 3, "disagree": 0}}, "HSE06-D3(BJ) against r²SCAN+rVV10": {"on_each_member's_sign": {"agree": 3, "disagree": 0}, "on_each_pair's_order": {"agree": 3, "disagree": 0}, "mean_difference": 0.383, "mean_absolute_difference_as_percent_of_the_mean_size": 5.3, "mean_absolute_difference_in_changes_between_members_as_percent_of_their_mean_size": 4.5}, "rev-vdW-DF2 against r²SCAN+rVV10": {"on_each_member's_sign": {"agree": 3, "disagree": 0}, "on_each_pair's_order": {"agree": 3, "disagree": 0}, "mean_difference": -0.337, "mean_absolute_difference_as_percent_of_the_mean_size": 4.7, "mean_absolute_difference_in_changes_between_members_as_percent_of_their_mean_size": 3.1}, "ωB97M-V against r²SCAN+rVV10": {"on_each_member's_sign": {"agree": 3, "disagree": 0}, "on_each_pair's_order": {"agree": 3, "disagree": 0}, "mean_difference": 0.0467, "mean_absolute_difference_as_percent_of_the_mean_size": 0.6, "mean_absolute_difference_in_changes_between_members_as_percent_of_their_mean_size": 0.3}, "RPBE against r²SCAN+rVV10": {"on_each_member's_sign": {"agree": 3, "disagree": 0}, "on_each_pair's_order": {"agree": 3, "disagree": 0}, "mean_difference": -0.297, "mean_absolute_difference_as_percent_of_the_mean_size": 4.1, "mean_absolute_difference_in_changes_between_members_as_percent_of_their_mean_size": 5.9}}}, {"quantity": "the energy of the whole removal from the bulk crystal, in eV", "methods_and_checks": ["A model of a step in thermal atomic layer etching. Materials and reagents are varied systematically, so this pair needn't be a known or workable etch. Each value is the energy of its equation's right side less the left, so a large positive one is a very unfavourable step. What isn't in square brackets is a gas. Each gas is the one written molecule, though some would condense or form dimers, as those of Al and Ga do strongly. Plane-wave PAW DFT, with no zero-point terms. Learned potentials proposed the structures, r²SCAN+rVV10 converged them, and any other method is a single point on those. RPBE has no dispersion term, so can put a state that dispersion binds, as it does a large adsorbed molecule, far too high. This sort missed our check against the temperatures at which chlorosilanes and TiCl₄ begin to etch fluoride powders, which tests only an order. Over 17 cases, the energy of an atom's whole removal from one flat face in r²SCAN+rVV10 put 28 of 38 like pairs (74%) in the measured order, where the mark was 75% and chance gives 50%. Those cases rest on seven slabs, and no other ligand or sort of surface was tested. With two or more ligands on the atom, one search alone can miss a far lower form. "], "members": [{"member": "1", "note": "[Sc's share of the crystal] + HNMe₂ → ScF₂(NMe₂) + HF. Its own record lists a doubt.", "r²SCAN+rVV10": 4.98, "HSE06-D3(BJ)": 4.86, "rev-vdW-DF2": 4.43, "RPBE": 3.71, "ωB97M-V": 5.03}, {"member": "2", "note": "[Sc's share of the crystal] + 2 HNMe₂ → ScF(NMe₂)₂ + 2 HF. Its own record lists a doubt.", "r²SCAN+rVV10": 6.37, "HSE06-D3(BJ)": 6.19, "rev-vdW-DF2": 5.77, "RPBE": 5.14, "ωB97M-V": 6.43}, {"member": "3", "note": "[Sc's share of the crystal] + 3 HNMe₂ → Sc(NMe₂)₃ + 3 HF. Its own record lists a doubt.", "r²SCAN+rVV10": 7.86, "HSE06-D3(BJ)": 7.62, "rev-vdW-DF2": 7.22, "RPBE": 6.75, "ωB97M-V": 7.92}], "agreement": {"margin": 0.03, "all methods but RPBE": {"on_each_member's_sign": {"agree": 3, "disagree": 0}, "on_each_pair's_order": {"agree": 3, "disagree": 0}}, "all methods": {"on_each_member's_sign": {"agree": 3, "disagree": 0}, "on_each_pair's_order": {"agree": 3, "disagree": 0}}, "HSE06-D3(BJ) against r²SCAN+rVV10": {"on_each_member's_sign": {"agree": 3, "disagree": 0}, "on_each_pair's_order": {"agree": 3, "disagree": 0}, "mean_difference": -0.18, "mean_absolute_difference_as_percent_of_the_mean_size": 2.8, "mean_absolute_difference_in_changes_between_members_as_percent_of_their_mean_size": 4.2}, "rev-vdW-DF2 against r²SCAN+rVV10": {"on_each_member's_sign": {"agree": 3, "disagree": 0}, "on_each_pair's_order": {"agree": 3, "disagree": 0}, "mean_difference": -0.597, "mean_absolute_difference_as_percent_of_the_mean_size": 9.3, "mean_absolute_difference_in_changes_between_members_as_percent_of_their_mean_size": 3.1}, "ωB97M-V against r²SCAN+rVV10": {"on_each_member's_sign": {"agree": 3, "disagree": 0}, "on_each_pair's_order": {"agree": 3, "disagree": 0}, "mean_difference": 0.0567, "mean_absolute_difference_as_percent_of_the_mean_size": 0.9, "mean_absolute_difference_in_changes_between_members_as_percent_of_their_mean_size": 0.3}, "RPBE against r²SCAN+rVV10": {"on_each_member's_sign": {"agree": 3, "disagree": 0}, "on_each_pair's_order": {"agree": 3, "disagree": 0}, "mean_difference": -1.2, "mean_absolute_difference_as_percent_of_the_mean_size": 18.8, "mean_absolute_difference_in_changes_between_members_as_percent_of_their_mean_size": 5.6}}}, {"quantity": "the energy to take up the last ligand from another reagent, in eV", "methods_and_checks": ["A model of a step in thermal atomic layer etching. Materials and reagents are varied systematically, so this pair needn't be a known or workable etch. Each value is the energy of its equation's right side less the left, so a large positive one is a very unfavourable step. What isn't in square brackets is a gas. Each gas is the one written molecule, though some would condense or form dimers, as those of Al and Ga do strongly. Plane-wave PAW DFT, with no zero-point terms. Learned potentials proposed the structures, r²SCAN+rVV10 converged them, and any other method is a single point on those. RPBE has no dispersion term, so can put a state that dispersion binds, as it does a large adsorbed molecule, far too high. This sort missed our check against the temperatures at which chlorosilanes and TiCl₄ begin to etch fluoride powders, which tests only an order. Over 17 cases, the energy of an atom's whole removal from one flat face in r²SCAN+rVV10 put 28 of 38 like pairs (74%) in the measured order, where the mark was 75% and chance gives 50%. Those cases rest on seven slabs, and no other ligand or sort of surface was tested. With two or more ligands on the atom, one search alone can miss a far lower form. "], "members": [{"member": "1", "note": "[surface] + Ga(NMe₂)₃ → [Sc with 1 NMe₂] + GaF(NMe₂)₂. Its own record lists a doubt.", "r²SCAN+rVV10": 0.37, "HSE06-D3(BJ)": 0.47, "rev-vdW-DF2": 0.46, "RPBE": 0.83, "ωB97M-V": 0.35}, {"member": "2", "note": "[Sc with 1 NMe₂] + Ga(NMe₂)₃ → [Sc with 2 NMe₂] + GaF(NMe₂)₂. By a learned potential, the surface with 2 NMe₂ on its Sc atom and 2 F fewer is metastable by about 0.2 eV. Its own record lists a doubt.", "r²SCAN+rVV10": 0.61, "HSE06-D3(BJ)": 0.62, "rev-vdW-DF2": 0.68, "RPBE": 1.12, "ωB97M-V": 0.65}, {"member": "3", "note": "[Sc with 2 NMe₂] + Ga(NMe₂)₃ → [Sc with 3 NMe₂] + GaF(NMe₂)₂. With 3 NMe₂, the Sc atom has moved 3.1 Å from its site, and is already partly removed. By a learned potential, the surface with 3 NMe₂ on its Sc atom and 3 F fewer is metastable by about 0.8 eV. Its own record lists a doubt.", "r²SCAN+rVV10": 1.31, "HSE06-D3(BJ)": 1.35, "rev-vdW-DF2": 1.23, "RPBE": 1.53, "ωB97M-V": 1.52}], "agreement": {"margin": 0.03, "all methods but RPBE": {"on_each_member's_sign": {"agree": 3, "disagree": 0}, "on_each_pair's_order": {"agree": 3, "disagree": 0}}, "all methods": {"on_each_member's_sign": {"agree": 3, "disagree": 0}, "on_each_pair's_order": {"agree": 3, "disagree": 0}}, "HSE06-D3(BJ) against r²SCAN+rVV10": {"on_each_member's_sign": {"agree": 3, "disagree": 0}, "on_each_pair's_order": {"agree": 3, "disagree": 0}, "mean_difference": 0.05, "mean_absolute_difference_as_percent_of_the_mean_size": 6.6, "mean_absolute_difference_in_changes_between_members_as_percent_of_their_mean_size": 9.6}, "rev-vdW-DF2 against r²SCAN+rVV10": {"on_each_member's_sign": {"agree": 3, "disagree": 0}, "on_each_pair's_order": {"agree": 3, "disagree": 0}, "mean_difference": 0.0267, "mean_absolute_difference_as_percent_of_the_mean_size": 10.5, "mean_absolute_difference_in_changes_between_members_as_percent_of_their_mean_size": 18.1}, "ωB97M-V against r²SCAN+rVV10": {"on_each_member's_sign": {"agree": 3, "disagree": 0}, "on_each_pair's_order": {"agree": 3, "disagree": 0}, "mean_difference": 0.0767, "mean_absolute_difference_as_percent_of_the_mean_size": 11.8, "mean_absolute_difference_in_changes_between_members_as_percent_of_their_mean_size": 24.5}, "RPBE against r²SCAN+rVV10": {"on_each_member's_sign": {"agree": 3, "disagree": 0}, "on_each_pair's_order": {"agree": 3, "disagree": 0}, "mean_difference": 0.397, "mean_absolute_difference_as_percent_of_the_mean_size": 52.0, "mean_absolute_difference_in_changes_between_members_as_percent_of_their_mean_size": 30.9}}}, {"quantity": "the energy of the whole removal from this site by that reagent, in eV", "methods_and_checks": ["A model of a step in thermal atomic layer etching. Materials and reagents are varied systematically, so this pair needn't be a known or workable etch. Each value is the energy of its equation's right side less the left, so a large positive one is a very unfavourable step. What isn't in square brackets is a gas. Each gas is the one written molecule, though some would condense or form dimers, as those of Al and Ga do strongly. Plane-wave PAW DFT, with no zero-point terms. Learned potentials proposed the structures, r²SCAN+rVV10 converged them, and any other method is a single point on those. RPBE has no dispersion term, so can put a state that dispersion binds, as it does a large adsorbed molecule, far too high. This sort missed our check against the temperatures at which chlorosilanes and TiCl₄ begin to etch fluoride powders, which tests only an order. Over 17 cases, the energy of an atom's whole removal from one flat face in r²SCAN+rVV10 put 28 of 38 like pairs (74%) in the measured order, where the mark was 75% and chance gives 50%. Those cases rest on seven slabs, and no other ligand or sort of surface was tested. With two or more ligands on the atom, one search alone can miss a far lower form. "], "members": [{"member": "1", "note": "[surface] + Ga(NMe₂)₃ → [vacancy] + ScF₂(NMe₂) + GaF(NMe₂)₂. Its own record lists a doubt.", "r²SCAN+rVV10": 5.05, "HSE06-D3(BJ)": 5.56, "rev-vdW-DF2": 4.81, "RPBE": 4.51, "ωB97M-V": 5.14}, {"member": "2", "note": "[surface] + 2 Ga(NMe₂)₃ → [vacancy] + ScF(NMe₂)₂ + 2 GaF(NMe₂)₂. Its own record lists a doubt.", "r²SCAN+rVV10": 5.71, "HSE06-D3(BJ)": 6.2, "rev-vdW-DF2": 5.46, "RPBE": 5.03, "ωB97M-V": 5.84}, {"member": "3", "note": "[surface] + 3 Ga(NMe₂)₃ → [vacancy] + Sc(NMe₂)₃ + 3 GaF(NMe₂)₂. Its own record lists a doubt.", "r²SCAN+rVV10": 6.47, "HSE06-D3(BJ)": 6.95, "rev-vdW-DF2": 6.22, "RPBE": 5.74, "ωB97M-V": 6.63}], "agreement": {"margin": 0.03, "all methods but RPBE": {"on_each_member's_sign": {"agree": 3, "disagree": 0}, "on_each_pair's_order": {"agree": 3, "disagree": 0}}, "all methods": {"on_each_member's_sign": {"agree": 3, "disagree": 0}, "on_each_pair's_order": {"agree": 3, "disagree": 0}}, "HSE06-D3(BJ) against r²SCAN+rVV10": {"on_each_member's_sign": {"agree": 3, "disagree": 0}, "on_each_pair's_order": {"agree": 3, "disagree": 0}, "mean_difference": 0.493, "mean_absolute_difference_as_percent_of_the_mean_size": 8.6, "mean_absolute_difference_in_changes_between_members_as_percent_of_their_mean_size": 2.1}, "rev-vdW-DF2 against r²SCAN+rVV10": {"on_each_member's_sign": {"agree": 3, "disagree": 0}, "on_each_pair's_order": {"agree": 3, "disagree": 0}, "mean_difference": -0.247, "mean_absolute_difference_as_percent_of_the_mean_size": 4.3, "mean_absolute_difference_in_changes_between_members_as_percent_of_their_mean_size": 0.7}, "ωB97M-V against r²SCAN+rVV10": {"on_each_member's_sign": {"agree": 3, "disagree": 0}, "on_each_pair's_order": {"agree": 3, "disagree": 0}, "mean_difference": 0.127, "mean_absolute_difference_as_percent_of_the_mean_size": 2.2, "mean_absolute_difference_in_changes_between_members_as_percent_of_their_mean_size": 4.9}, "RPBE against r²SCAN+rVV10": {"on_each_member's_sign": {"agree": 3, "disagree": 0}, "on_each_pair's_order": {"agree": 3, "disagree": 0}, "mean_difference": -0.65, "mean_absolute_difference_as_percent_of_the_mean_size": 11.3, "mean_absolute_difference_in_changes_between_members_as_percent_of_their_mean_size": 13.4}}}]}